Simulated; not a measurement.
{"material": "amorphous SiO₂/largely crystalline HfO₂ with an oxide layer of 75% Mg and 25% La", "family": "dipole layers between amorphous silica and largely crystalline hafnia", "design": {"dopant": "La", "codopant": "Mg", "share": 75}, "added_cations_1e14_per_cm2": {"La": 1.81, "Mg": 5.44}, "method": "Learned potentials made this structure. NEP89 quenched the two films, and PET-MAD relaxed them, and then, with every mass set to 25 u, melted the middle of the stack at 5000 K, held it at 3200 K for 4.5 ps, cooled it to 1400 K in 9 ps and then to 100 K, and relaxed it. r²SCAN at 500 eV (PAW, Γ point, dipole correction) then relaxed it for up to 12 steps, towards 0.12 eV/Å. Atoms tagged 0 stayed where the potentials put them, and those tagged 2 moved as one body. The undoped stacks' and crystalline oxides' values were calculated beforehand in the DFT code, with the same PAW files. A threshold shift is the vacuum step of a blank, which is the same stack with a layer of HfO₂, less this stack's.", "check_against_measurements": "This method missed its check: for six elements, differences between mean shifts were 0.32 V off, where 0.25 was allowed and predicting no change gives 0.44. That supports a large change's direction, and not its size. The other quantities are unchecked.", "limits": "There is no silicon channel, gate metal or fixed charge, and the layer was put at the interface by hand. The potentials have no explicit long-range electrostatics. PET-MAD's energies favour large dipoles more than r²SCAN's do, so it probably exaggerates differences between layers. The slab's free faces can set its gap. The melt's height is fixed by an assumed volume for each oxide, which the added thickness mostly repeats.", "note": "This is one small glass. Its step scatters from glass to glass by 0.6 to 1.2 V, depending on the layer, so only the mean of many is a prediction. A state's shares are as the DFT code divides it among the atoms, and another division would give other shares.", "zero_of_the_shifts": "The blank only adds HfO₂ to HfO₂, which should shift nothing, yet its vacuum step lies 0.26 ± 0.05 V from that of the stack with no layer, for an unknown cause. So the zero of these shifts is unsure by about that much, and those from the blank were mostly more negative than the measured ones.", "threshold_shift_of_all_cells_V": {"mean": -0.414, "standard_error": 0.083, "cells": 127, "mean_from_the_stack_with_no_layer": -0.152}, "r2SCAN": {"vacuum_step_hafnia_less_silica_eV": -2.168, "slab_gap_eV": 3.73, "highest_filled_state_shares": {"O": 0.95, "Si": 0.04, "Hf": 0.0, "Mg": 0.01, "La": 0.0}, "lowest_empty_state_shares": {"O": 0.4, "Si": 0.0, "Hf": 0.6, "Mg": 0.0, "La": 0.0}, "threshold_shift_V": 0.24, "largest_force_left_eV_per_angstrom": 0.101, "dopants": {"La": {"effective_coordination_number": 4.93, "oxygen_bond_angstrom": 2.399, "share_of_its_oxygens_on_Si": 0.67, "share_of_its_oxygens_on_Hf": 0.44}, "Mg": {"effective_coordination_number": 4.29, "oxygen_bond_angstrom": 2.027, "share_of_its_oxygens_on_Si": 0.68, "share_of_its_oxygens_on_Hf": 0.42}}, "Si_O_Si_bridges": 41, "oxygens_on_one_Si": 15, "O_O_bonds": 0}, "structure_from_the_learned_potentials": {"cell_angstrom": [10.5, 10.5, 28.0], "elements": "O O O O Si O O Si Si Si O O Si O O O O Si Si O O O O O Si Si O Si O O O O O Si Si Si O Si Si Si Si O O O O O O Si O O O O O O O O O O Si Si Si O O Si O O Si O O O Si O O O O O Hf O O Hf O O O O Hf O O O O O O O Hf O Hf O Hf O O Hf O O Hf Hf Hf Hf O Hf Hf O O Hf O O Hf O O O O O O Hf Hf O Hf O O O O O Hf Hf Hf O O Hf O Hf O O Hf O O O O Mg O Mg O O O La Mg O Mg O Mg O Mg La O", "tags": "10110100000110001001000101100101011111111000110110010101111011101001000121111222212212211111221112221112111221121212212121112112121222221221122211111111111111111", "positions_angstrom": [[3.53, 5.554, 12.113], [8.428, 9.501, 7.272], [1.257, 2.704, 9.448], [8.363, 2.523, 17.156], [6.46, 1.243, 5.796], [9.325, 8.714, 11.369], [7.334, 5.438, 5.513], [0.918, 10.482, 6.31], [5.293, 10.36, 8.041], [8.407, 6.592, 5.971], [3.147, 2.494, 5.879], [8.225, 6.542, 12.251], [3.881, 9.549, 10.519], [2.041, 4.934, 5.849], [6.105, 4.55, 7.763], [6.341, 0.931, 7.388], [5.102, 10.241, 9.639], [0.314, 2.493, 8.123], [7.405, 8.448, 7.968], [2.566, 10.105, 9.737], [0.814, 1.424, 7.033], [8.409, 8.034, 5.141], [5.873, 8.886, 7.579], [4.762, 5.556, 9.68], [0.693, 5.272, 6.717], [7.922, 9.43, 10.848], [1.75, 5.62, 13.825], [3.574, 0.929, 5.924], [9.287, 2.164, 8.516], [4.917, 2.938, 9.877], [3.861, 0.274, 7.4], [6.54, 5.365, 13.872], [2.281, 0.068, 5.412], [1.164, 9.596, 9.111], [2.265, 8.73, 15.639], [9.513, 7.086, 11.443], [0.971, 8.152, 9.717], [0.818, 6.578, 9.474], [9.41, 1.235, 9.895], [4.351, 6.429, 10.943], [5.185, 1.645, 14.627], [7.872, 6.982, 7.463], [10.147, 10.115, 5.362], [5.003, 0.852, 5.126], [4.123, 10.229, 11.964], [9.127, 7.645, 15.408], [0.218, 3.897, 7.382], [6.777, 6.681, 12.968], [2.165, 1.82, 11.86], [9.927, 5.966, 5.946], [1.153, 6.205, 7.945], [1.844, 5.912, 10.514], [7.592, 0.254, 5.136], [3.779, 0.939, 15.206], [3.555, 4.084, 7.89], [8.084, 0.456, 10.288], [0.053, 9.47, 17.388], [6.656, 7.876, 14.1], [1.036, 2.688, 11.08], [6.264, 4.364, 6.131], [1.684, 5.553, 12.179], [0.044, 0.134, 9.574], [3.82, 7.927, 10.545], [4.898, 4.13, 8.803], [10.003, 2.059, 11.188], [6.743, 2.852, 5.681], [3.355, 4.049, 6.264], [9.776, 6.338, 10.013], [0.94, 9.397, 7.514], [4.732, 4.597, 5.576], [8.635, 9.6, 5.663], [7.485, 8.508, 9.583], [4.564, 9.541, 21.059], [10.059, 0.86, 15.343], [0.638, 0.826, 18.94], [4.024, 4.596, 15.103], [9.574, 4.214, 16.991], [7.333, 0.794, 22.818], [2.035, 9.539, 20.852], [0.793, 2.541, 22.441], [7.332, 7.797, 22.83], [8.481, 7.865, 18.989], [7.332, 4.29, 22.825], [4.889, 4.295, 22.867], [4.336, 0.743, 17.275], [4.889, 7.789, 22.87], [4.568, 2.543, 21.054], [8.411, 0.775, 19.206], [0.342, 5.623, 17.772], [8.454, 4.295, 19.227], [2.754, 4.28, 19.283], [2.711, 9.644, 17.01], [6.038, 2.542, 22.447], [9.811, 9.54, 21.061], [4.598, 4.201, 16.88], [3.308, 5.887, 17.276], [7.217, 2.57, 18.784], [4.891, 0.794, 22.87], [7.284, 6.05, 20.869], [6.036, 9.541, 22.45], [0.511, 2.772, 17.362], [5.947, 4.171, 18.517], [9.702, 0.856, 17.35], [0.787, 6.042, 22.443], [1.937, 2.444, 18.753], [1.599, 9.549, 18.777], [5.669, 6.852, 11.822], [3.45, 7.791, 21.338], [6.032, 6.042, 22.45], [0.999, 4.067, 11.921], [4.858, 2.497, 13.27], [8.697, 7.793, 21.352], [3.365, 2.616, 17.35], [7.282, 9.543, 20.865], [7.074, 5.993, 18.717], [4.566, 6.043, 21.05], [10.145, 4.295, 22.872], [5.899, 1.021, 18.574], [2.086, 7.795, 22.816], [5.418, 9.495, 17.198], [9.813, 6.045, 21.057], [1.978, 6.126, 18.788], [7.039, 9.614, 18.613], [3.189, 0.702, 19.076], [3.452, 4.293, 21.335], [5.83, 6.167, 16.873], [8.075, 10.006, 16.951], [2.039, 2.544, 20.852], [5.987, 7.743, 18.914], [2.086, 4.288, 22.81], [4.56, 7.675, 17.435], [3.454, 0.792, 21.336], [8.7, 4.294, 21.35], [10.146, 0.793, 22.87], [9.815, 2.545, 21.058], [0.791, 9.539, 22.442], [3.262, 7.83, 19.084], [8.703, 0.793, 21.347], [2.086, 0.789, 22.806], [1.27, 7.466, 16.016], [9.872, 7.532, 17.399], [2.036, 6.048, 20.857], [10.144, 7.79, 22.874], [7.288, 2.547, 20.863], [8.345, 5.946, 17.192], [4.83, 4.486, 13.389], [6.198, 0.404, 14.382], [2.809, 6.096, 15.297], [0.284, 6.711, 12.388], [7.051, 9.529, 12.152], [0.728, 7.749, 19.036], [1.603, 1.328, 14.23], [5.472, 9.444, 13.207], [3.695, 7.928, 15.432], [7.38, 6.38, 15.482], [9.691, 4.746, 15.196], [4.218, 1.823, 11.391], [5.572, 2.451, 16.039], [10.495, 6.367, 14.423], [8.34, 9.732, 14.57], [1.717, 9.637, 14.454]]}, "structure_after_r2SCAN": {"cell_angstrom": [10.5, 10.5, 28.0], "elements": "O O O O Si O O Si Si Si O O Si O O O O Si Si O O O O O Si Si O Si O O O O O Si Si Si O Si Si Si Si O O O O O O Si O O O O O O O O O O Si Si Si O O Si O O Si O O O Si O O O O O Hf O O Hf O O O O Hf O O O O O O O Hf O Hf O Hf O O Hf O O Hf Hf Hf Hf O Hf Hf O O Hf O O Hf O O O O O O Hf Hf O Hf O O O O O Hf Hf Hf O O Hf O Hf O O Hf O O O O Mg O Mg O O O La Mg O Mg O Mg O Mg La O", "tags": "10110100000110001001000101100101011111111000110110010101111011101001000121111222212212211111221112221112111221121212212121112112121222221221122211111111111111111", "positions_angstrom": [[3.442, 5.57, 12.075], [8.428, 9.501, 7.272], [1.295, 2.645, 9.401], [8.225, 2.354, 16.798], [6.46, 1.243, 5.796], [9.287, 8.712, 11.404], [7.334, 5.438, 5.513], [0.918, 10.482, 6.31], [5.293, 10.36, 8.041], [8.407, 6.592, 5.971], [3.147, 2.494, 5.879], [8.065, 6.513, 11.965], [3.804, 9.499, 10.452], [2.041, 4.934, 5.849], [6.105, 4.55, 7.763], [6.341, 0.931, 7.388], [5.053, 10.258, 9.642], [0.314, 2.493, 8.123], [7.405, 8.448, 7.968], [2.51, 10.151, 9.714], [0.814, 1.424, 7.033], [8.409, 8.034, 5.141], [5.873, 8.886, 7.579], [4.778, 5.519, 9.721], [0.693, 5.272, 6.717], [7.888, 9.42, 10.828], [1.598, 5.418, 13.723], [3.574, 0.929, 5.924], [9.287, 2.164, 8.516], [4.938, 2.908, 9.835], [3.861, 0.274, 7.4], [6.451, 5.21, 13.502], [2.281, 0.068, 5.412], [1.125, 9.594, 9.102], [2.199, 8.564, 15.326], [9.438, 7.067, 11.342], [0.95, 8.159, 9.737], [0.79, 6.6, 9.44], [9.37, 1.208, 9.869], [4.222, 6.455, 10.876], [5.195, 1.445, 14.397], [7.872, 6.982, 7.463], [10.147, 10.115, 5.362], [5.003, 0.852, 5.126], [4.044, 10.075, 11.929], [9.141, 7.491, 15.154], [0.218, 3.897, 7.382], [6.663, 6.617, 12.763], [2.218, 1.793, 11.759], [9.927, 5.966, 5.946], [1.153, 6.205, 7.945], [1.812, 5.896, 10.454], [7.592, 0.254, 5.136], [3.767, 0.718, 14.868], [3.555, 4.084, 7.89], [8.03, 0.46, 10.297], [-0.034, 9.329, 17.078], [6.654, 7.688, 14.002], [1.048, 2.618, 11.008], [6.264, 4.364, 6.131], [1.6, 5.478, 12.081], [-0.053, 0.064, 9.544], [3.683, 7.891, 10.311], [4.898, 4.13, 8.803], [10.034, 1.965, 11.166], [6.743, 2.852, 5.681], [3.355, 4.049, 6.264], [9.734, 6.364, 9.902], [0.94, 9.397, 7.514], [4.732, 4.597, 5.576], [8.635, 9.6, 5.663], [7.493, 8.486, 9.574], [4.457, 9.386, 20.678], [10.008, 0.714, 15.057], [0.546, 0.674, 18.599], [3.996, 4.374, 14.822], [9.398, 4.069, 16.728], [7.226, 0.64, 22.438], [1.928, 9.384, 20.472], [0.686, 2.386, 22.06], [7.226, 7.642, 22.45], [8.384, 7.753, 18.715], [7.226, 4.135, 22.444], [4.782, 4.14, 22.487], [4.244, 0.556, 16.947], [4.782, 7.634, 22.489], [4.461, 2.388, 20.673], [8.307, 0.636, 18.854], [0.242, 5.457, 17.421], [8.345, 4.107, 18.837], [2.728, 4.124, 18.854], [2.615, 9.556, 16.632], [5.931, 2.387, 22.067], [9.704, 9.386, 20.681], [4.409, 3.994, 16.641], [3.24, 5.743, 16.913], [7.065, 2.371, 18.404], [4.784, 0.639, 22.489], [7.177, 5.895, 20.489], [5.929, 9.386, 22.07], [0.346, 2.653, 17.065], [5.8, 3.985, 18.225], [9.604, 0.71, 17.036], [0.681, 5.887, 22.063], [1.814, 2.285, 18.385], [1.515, 9.393, 18.408], [5.454, 7.072, 11.795], [3.343, 7.636, 20.958], [5.925, 5.887, 22.07], [0.938, 4.011, 11.774], [4.964, 2.317, 13.049], [8.59, 7.638, 20.971], [3.15, 2.387, 16.915], [7.176, 9.388, 20.485], [6.92, 5.803, 18.379], [4.46, 5.888, 20.67], [10.038, 4.14, 22.491], [5.776, 0.816, 18.297], [1.979, 7.64, 22.436], [5.325, 9.32, 16.871], [9.706, 5.89, 20.677], [1.881, 5.993, 18.39], [6.94, 9.446, 18.269], [3.084, 0.557, 18.736], [3.346, 4.138, 20.955], [5.751, 5.947, 16.547], [8.003, 9.823, 16.646], [1.932, 2.389, 20.472], [5.884, 7.562, 18.58], [1.979, 4.134, 22.429], [4.52, 7.486, 17.072], [3.348, 0.637, 20.955], [8.594, 4.139, 20.97], [10.039, 0.638, 22.49], [9.708, 2.39, 20.677], [0.684, 9.384, 22.062], [3.17, 7.693, 18.689], [8.596, 0.638, 20.967], [1.979, 0.634, 22.426], [1.275, 7.319, 15.851], [9.764, 7.409, 17.137], [1.93, 5.893, 20.476], [10.037, 7.635, 22.494], [7.181, 2.392, 20.483], [8.253, 5.86, 16.957], [4.808, 4.272, 13.109], [6.2, 0.204, 14.251], [2.876, 5.952, 14.944], [0.18, 6.619, 12.292], [6.967, 9.455, 12.095], [0.643, 7.596, 18.731], [1.584, 1.086, 13.962], [5.36, 9.196, 13.15], [3.658, 7.813, 15.062], [7.452, 6.058, 15.145], [9.28, 4.69, 14.932], [4.283, 1.669, 11.226], [5.471, 2.23, 15.86], [10.401, 6.193, 14.276], [8.345, 9.551, 14.256], [1.593, 9.374, 14.105]]}, "run_times": ["melt and quench of 2 cells with the learned potential PET-MAD, 64 runs (161 atoms): 1,964 to 5,217 s each on 4 vCPUs (AMD EPYC, Intel Xeon).", "r²SCAN relaxation, 127 runs (161 atoms): 102 to 968 s each on 16 vCPUs (AMD EPYC, Intel Xeon).", "HSE06 single point, 4 runs (161 atoms): 380 to 702 s each on 16 vCPUs (AMD EPYC, Intel Xeon)."]}